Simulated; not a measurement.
{"series": "recombinative desorption, as the site changes (reaction: Cl* + H* → HCl(g); crystal: Si; face: (001)-2×1; cover of the other sites: H; site's atoms: Ge and Ge)", "what_changes": "the site", "about": "These values are gathered from the members' own records, and the series may have further members that aren't given here. A pair of members is compared in the methods that have both. The methods disagree on it if two put it in opposite orders, each by more than any stated margin, and it's otherwise too close to tell if one is within that margin. Signs are counted likewise. A percentage is null where the mean size is within the margin. Agreement between methods doesn't show that they're right.", "quantities": [{"quantity": "the barrier from the lowest earlier minimum on the surface to the saddle, in eV", "methods_and_checks": [{"for": ["at facing atoms of two dimer rows (Ge–Cl and Ge–H)", "at neighbouring atoms of two dimers in one row (Ge–Cl and Ge–H)"], "about": "Plane-wave PAW DFT on slabs in the DFT code, with no zero-point terms. A learned potential proposed the structures, r²SCAN+rVV10 converged them, and any other method is a single point on those. This sort of step missed our check against measurements. Against 6 measured barriers to the desorption of H₂ from Si, Ge and diamond, and of HCl and HBr from Ge, with zero-point terms added and the lowest of our mechanisms for each, r²SCAN+rVV10 was off by 0.33 eV on average (15% of their mean size), and too high in 4. On the same structures the error was 0.34 eV (15%) in HSE06-D3(BJ), 0.43 eV (19%) in rev-vdW-DF2, 0.49 eV (21%) in RPBE. Of 8 differences over 0.3 eV between those cases, r²SCAN+rVV10 had the right sign in 8, and was off by 0.63 eV (39%) on average. Most of the references rest on desorption peaks with an assumed prefactor, and are uncertain by about 15%. The largest misses, on diamond, are each for one mechanism. RPBE has no dispersion term, so can put a state that dispersion binds, as it does a large adsorbed molecule, far too high. The methods' agreement is therefore also counted without it."}, {"for": ["at the two atoms of one dimer (Ge–Cl and Ge–H)", "with both atoms from the first of two neighbouring top atoms that aren't dimerised (GeH–Cl and GeH–H)", "with one atom from each of two neighbouring top atoms that aren't dimerised (GeH–Cl and GeH–H)"], "about": "Plane-wave PAW DFT on slabs in the DFT code, with no zero-point terms. A learned potential proposed the structures, r²SCAN+rVV10 converged them, and any other method is a single point on those. This sort of step missed our check against measurements. Against 6 measured barriers to the desorption of H₂ from Si, Ge and diamond, and of HCl and HBr from Ge, with zero-point terms added and the lowest of our mechanisms for each, r²SCAN+rVV10 was off by 0.33 eV on average (15% of their mean size), and too high in 4. On the same structures the error was 0.34 eV (15%) in HSE06-D3(BJ), 0.43 eV (19%) in rev-vdW-DF2, 0.49 eV (21%) in RPBE. Of 8 differences over 0.3 eV between those cases, r²SCAN+rVV10 had the right sign in 8, and was off by 0.63 eV (39%) on average. Most of the references rest on desorption peaks with an assumed prefactor, and are uncertain by about 15%. The largest misses, on diamond, are each for one mechanism. RPBE has no dispersion term, so can put a state that dispersion binds, as it does a large adsorbed molecule, far too high. The methods' agreement is therefore also counted without it. A value “on a cluster” is a hybrid's on the slab, corrected to the named method on a cluster that is cut from it, and so isn't independent of that hybrid's."}], "members": [{"member": "at facing atoms of two dimer rows (Ge–Cl and Ge–H)", "note": "No saddle was found, and the barrier is unknown."}, {"member": "at neighbouring atoms of two dimers in one row (Ge–Cl and Ge–H)", "note": "No path was found."}, {"member": "at the two atoms of one dimer (Ge–Cl and Ge–H)", "note": "The path rises with no saddle."}, {"member": "with both atoms from the first of two neighbouring top atoms that aren't dimerised (GeH–Cl and GeH–H)", "r²SCAN+rVV10": 1.89, "CCSD(T) on a cluster": 2.16, "HSE06-D3(BJ)": 1.99, "rev-vdW-DF2": 1.67, "RPBE": 1.61, "ωB97M-V": 2.19}, {"member": "with one atom from each of two neighbouring top atoms that aren't dimerised (GeH–Cl and GeH–H)", "note": "Its own record lists a doubt.", "r²SCAN+rVV10": 1.68, "CCSD(T) on a cluster": 1.94, "HSE06-D3(BJ)": 1.76, "rev-vdW-DF2": 1.54, "RPBE": 1.59, "ωB97M-V": 1.92}], "agreement": {"margin": 0.03, "all methods but CCSD(T) on a cluster and RPBE": {"on_each_member's_sign": {"agree": 2, "disagree": 0}, "on_each_pair's_order": {"agree": 1, "disagree": 0}}, "all methods": {"on_each_member's_sign": {"agree": 2, "disagree": 0}, "on_each_pair's_order": {"agree": 0, "disagree": 0, "too_close_to_tell": 1}}, "HSE06-D3(BJ) against r²SCAN+rVV10": {"on_each_member's_sign": {"agree": 2, "disagree": 0}, "on_each_pair's_order": {"agree": 1, "disagree": 0}, "mean_difference": 0.09, "mean_absolute_difference_as_percent_of_the_mean_size": 5.0, "mean_absolute_difference_in_changes_between_members_as_percent_of_their_mean_size": 9.5}, "rev-vdW-DF2 against r²SCAN+rVV10": {"on_each_member's_sign": {"agree": 2, "disagree": 0}, "on_each_pair's_order": {"agree": 1, "disagree": 0}, "mean_difference": -0.18, "mean_absolute_difference_as_percent_of_the_mean_size": 10.1, "mean_absolute_difference_in_changes_between_members_as_percent_of_their_mean_size": 38.1}, "ωB97M-V against r²SCAN+rVV10": {"on_each_member's_sign": {"agree": 2, "disagree": 0}, "on_each_pair's_order": {"agree": 1, "disagree": 0}, "mean_difference": 0.27, "mean_absolute_difference_as_percent_of_the_mean_size": 15.1, "mean_absolute_difference_in_changes_between_members_as_percent_of_their_mean_size": 28.6}, "CCSD(T) on a cluster against r²SCAN+rVV10": {"on_each_member's_sign": {"agree": 2, "disagree": 0}, "on_each_pair's_order": {"agree": 1, "disagree": 0}, "mean_difference": 0.265, "mean_absolute_difference_as_percent_of_the_mean_size": 14.8, "mean_absolute_difference_in_changes_between_members_as_percent_of_their_mean_size": 4.8}, "RPBE against r²SCAN+rVV10": {"on_each_member's_sign": {"agree": 2, "disagree": 0}, "on_each_pair's_order": {"agree": 0, "disagree": 0, "too_close_to_tell": 1}, "mean_difference": -0.185, "mean_absolute_difference_as_percent_of_the_mean_size": 10.4, "mean_absolute_difference_in_changes_between_members_as_percent_of_their_mean_size": 90.5}}}, {"quantity": "the largest rise on the whole way from the reactants to the products, any desorption included, in eV", "methods_and_checks": [{"for": ["at facing atoms of two dimer rows (Ge–Cl and Ge–H)", "at neighbouring atoms of two dimers in one row (Ge–Cl and Ge–H)"], "about": "Plane-wave PAW DFT on slabs in the DFT code, with no zero-point terms. A learned potential proposed the structures, r²SCAN+rVV10 converged them, and any other method is a single point on those. This sort of step missed our check against measurements. Against 6 measured barriers to the desorption of H₂ from Si, Ge and diamond, and of HCl and HBr from Ge, with zero-point terms added and the lowest of our mechanisms for each, r²SCAN+rVV10 was off by 0.33 eV on average (15% of their mean size), and too high in 4. On the same structures the error was 0.34 eV (15%) in HSE06-D3(BJ), 0.43 eV (19%) in rev-vdW-DF2, 0.49 eV (21%) in RPBE. Of 8 differences over 0.3 eV between those cases, r²SCAN+rVV10 had the right sign in 8, and was off by 0.63 eV (39%) on average. Most of the references rest on desorption peaks with an assumed prefactor, and are uncertain by about 15%. The largest misses, on diamond, are each for one mechanism. RPBE has no dispersion term, so can put a state that dispersion binds, as it does a large adsorbed molecule, far too high. The methods' agreement is therefore also counted without it."}, {"for": ["at the two atoms of one dimer (Ge–Cl and Ge–H)", "with both atoms from the first of two neighbouring top atoms that aren't dimerised (GeH–Cl and GeH–H)", "with one atom from each of two neighbouring top atoms that aren't dimerised (GeH–Cl and GeH–H)"], "about": "Plane-wave PAW DFT on slabs in the DFT code, with no zero-point terms. A learned potential proposed the structures, r²SCAN+rVV10 converged them, and any other method is a single point on those. This sort of step missed our check against measurements. Against 6 measured barriers to the desorption of H₂ from Si, Ge and diamond, and of HCl and HBr from Ge, with zero-point terms added and the lowest of our mechanisms for each, r²SCAN+rVV10 was off by 0.33 eV on average (15% of their mean size), and too high in 4. On the same structures the error was 0.34 eV (15%) in HSE06-D3(BJ), 0.43 eV (19%) in rev-vdW-DF2, 0.49 eV (21%) in RPBE. Of 8 differences over 0.3 eV between those cases, r²SCAN+rVV10 had the right sign in 8, and was off by 0.63 eV (39%) on average. Most of the references rest on desorption peaks with an assumed prefactor, and are uncertain by about 15%. The largest misses, on diamond, are each for one mechanism. RPBE has no dispersion term, so can put a state that dispersion binds, as it does a large adsorbed molecule, far too high. The methods' agreement is therefore also counted without it. A value “on a cluster” is a hybrid's on the slab, corrected to the named method on a cluster that is cut from it, and so isn't independent of that hybrid's."}], "members": [{"member": "at facing atoms of two dimer rows (Ge–Cl and Ge–H)", "note": "No saddle was found, and the barrier is unknown."}, {"member": "at neighbouring atoms of two dimers in one row (Ge–Cl and Ge–H)", "note": "No path was found."}, {"member": "at the two atoms of one dimer (Ge–Cl and Ge–H)", "note": "No saddle was found.", "r²SCAN+rVV10": 2.21, "CCSD(T) on a cluster": 2.19, "HSE06-D3(BJ)": 2.19, "rev-vdW-DF2": 1.89, "RPBE": 1.57, "ωB97M-V": 2.3}, {"member": "with both atoms from the first of two neighbouring top atoms that aren't dimerised (GeH–Cl and GeH–H)", "r²SCAN+rVV10": 1.89, "CCSD(T) on a cluster": 2.16, "HSE06-D3(BJ)": 1.99, "rev-vdW-DF2": 1.67, "RPBE": 1.61, "ωB97M-V": 2.19}, {"member": "with one atom from each of two neighbouring top atoms that aren't dimerised (GeH–Cl and GeH–H)", "note": "Its own record lists a doubt.", "r²SCAN+rVV10": 1.68, "CCSD(T) on a cluster": 1.94, "HSE06-D3(BJ)": 1.76, "rev-vdW-DF2": 1.54, "RPBE": 1.59, "ωB97M-V": 1.92}], "agreement": {"margin": 0.03, "all methods but CCSD(T) on a cluster and RPBE": {"on_each_member's_sign": {"agree": 3, "disagree": 0}, "on_each_pair's_order": {"agree": 3, "disagree": 0}}, "all methods": {"on_each_member's_sign": {"agree": 3, "disagree": 0}, "on_each_pair's_order": {"agree": 0, "disagree": 1, "too_close_to_tell": 2}}, "HSE06-D3(BJ) against r²SCAN+rVV10": {"on_each_member's_sign": {"agree": 3, "disagree": 0}, "on_each_pair's_order": {"agree": 3, "disagree": 0}, "mean_difference": 0.0533, "mean_absolute_difference_as_percent_of_the_mean_size": 3.5, "mean_absolute_difference_in_changes_between_members_as_percent_of_their_mean_size": 22.6}, "rev-vdW-DF2 against r²SCAN+rVV10": {"on_each_member's_sign": {"agree": 3, "disagree": 0}, "on_each_pair's_order": {"agree": 3, "disagree": 0}, "mean_difference": -0.227, "mean_absolute_difference_as_percent_of_the_mean_size": 11.8, "mean_absolute_difference_in_changes_between_members_as_percent_of_their_mean_size": 34.0}, "ωB97M-V against r²SCAN+rVV10": {"on_each_member's_sign": {"agree": 3, "disagree": 0}, "on_each_pair's_order": {"agree": 3, "disagree": 0}, "mean_difference": 0.21, "mean_absolute_difference_as_percent_of_the_mean_size": 10.9, "mean_absolute_difference_in_changes_between_members_as_percent_of_their_mean_size": 39.6}, "CCSD(T) on a cluster against r²SCAN+rVV10": {"on_each_member's_sign": {"agree": 3, "disagree": 0}, "on_each_pair's_order": {"agree": 2, "disagree": 0, "too_close_to_tell": 1}, "mean_difference": 0.17, "mean_absolute_difference_as_percent_of_the_mean_size": 9.5, "mean_absolute_difference_in_changes_between_members_as_percent_of_their_mean_size": 54.7}, "RPBE against r²SCAN+rVV10": {"on_each_member's_sign": {"agree": 3, "disagree": 0}, "on_each_pair's_order": {"agree": 0, "disagree": 1, "too_close_to_tell": 2}, "mean_difference": -0.337, "mean_absolute_difference_as_percent_of_the_mean_size": 17.5, "mean_absolute_difference_in_changes_between_members_as_percent_of_their_mean_size": 103.8}}}, {"quantity": "the reaction energy, in eV", "methods_and_checks": [{"for": ["at facing atoms of two dimer rows (Ge–Cl and Ge–H)", "at neighbouring atoms of two dimers in one row (Ge–Cl and Ge–H)"], "about": "Plane-wave PAW DFT on slabs in the DFT code, with no zero-point terms. A learned potential proposed the structures, r²SCAN+rVV10 converged them, and any other method is a single point on those. This sort of step missed our check against measurements. Against 6 measured barriers to the desorption of H₂ from Si, Ge and diamond, and of HCl and HBr from Ge, with zero-point terms added and the lowest of our mechanisms for each, r²SCAN+rVV10 was off by 0.33 eV on average (15% of their mean size), and too high in 4. On the same structures the error was 0.34 eV (15%) in HSE06-D3(BJ), 0.43 eV (19%) in rev-vdW-DF2, 0.49 eV (21%) in RPBE. Of 8 differences over 0.3 eV between those cases, r²SCAN+rVV10 had the right sign in 8, and was off by 0.63 eV (39%) on average. Most of the references rest on desorption peaks with an assumed prefactor, and are uncertain by about 15%. The largest misses, on diamond, are each for one mechanism. RPBE has no dispersion term, so can put a state that dispersion binds, as it does a large adsorbed molecule, far too high. The methods' agreement is therefore also counted without it."}, {"for": ["at the two atoms of one dimer (Ge–Cl and Ge–H)", "with both atoms from the first of two neighbouring top atoms that aren't dimerised (GeH–Cl and GeH–H)", "with one atom from each of two neighbouring top atoms that aren't dimerised (GeH–Cl and GeH–H)"], "about": "Plane-wave PAW DFT on slabs in the DFT code, with no zero-point terms. A learned potential proposed the structures, r²SCAN+rVV10 converged them, and any other method is a single point on those. This sort of step missed our check against measurements. Against 6 measured barriers to the desorption of H₂ from Si, Ge and diamond, and of HCl and HBr from Ge, with zero-point terms added and the lowest of our mechanisms for each, r²SCAN+rVV10 was off by 0.33 eV on average (15% of their mean size), and too high in 4. On the same structures the error was 0.34 eV (15%) in HSE06-D3(BJ), 0.43 eV (19%) in rev-vdW-DF2, 0.49 eV (21%) in RPBE. Of 8 differences over 0.3 eV between those cases, r²SCAN+rVV10 had the right sign in 8, and was off by 0.63 eV (39%) on average. Most of the references rest on desorption peaks with an assumed prefactor, and are uncertain by about 15%. The largest misses, on diamond, are each for one mechanism. RPBE has no dispersion term, so can put a state that dispersion binds, as it does a large adsorbed molecule, far too high. The methods' agreement is therefore also counted without it. A value “on a cluster” is a hybrid's on the slab, corrected to the named method on a cluster that is cut from it, and so isn't independent of that hybrid's."}], "members": [{"member": "at facing atoms of two dimer rows (Ge–Cl and Ge–H)", "note": "Its own record lists a doubt.", "r²SCAN+rVV10": 2.44, "HSE06-D3(BJ)": 2.46, "rev-vdW-DF2": 2.34, "RPBE": 2.0}, {"member": "at neighbouring atoms of two dimers in one row (Ge–Cl and Ge–H)", "r²SCAN+rVV10": 2.39, "HSE06-D3(BJ)": 2.42, "rev-vdW-DF2": 2.24, "RPBE": 1.92}, {"member": "at the two atoms of one dimer (Ge–Cl and Ge–H)", "r²SCAN+rVV10": 2.21, "CCSD(T) on a cluster": 2.19, "HSE06-D3(BJ)": 2.19, "rev-vdW-DF2": 1.89, "RPBE": 1.57, "ωB97M-V": 2.3}, {"member": "with both atoms from the first of two neighbouring top atoms that aren't dimerised (GeH–Cl and GeH–H)", "r²SCAN+rVV10": 1.49, "CCSD(T) on a cluster": 1.6, "HSE06-D3(BJ)": 1.49, "rev-vdW-DF2": 1.23, "RPBE": 0.84, "ωB97M-V": 1.6}, {"member": "with one atom from each of two neighbouring top atoms that aren't dimerised (GeH–Cl and GeH–H)", "note": "Its own record lists a doubt.", "r²SCAN+rVV10": 0.45, "CCSD(T) on a cluster": 0.4, "HSE06-D3(BJ)": 0.46, "rev-vdW-DF2": 0.41, "RPBE": -0.01, "ωB97M-V": 0.48}], "agreement": {"margin": 0.03, "all methods but RPBE and CCSD(T) on a cluster": {"on_each_member's_sign": {"agree": 5, "disagree": 0}, "on_each_pair's_order": {"agree": 10, "disagree": 0}}, "all methods": {"on_each_member's_sign": {"agree": 4, "disagree": 0, "too_close_to_tell": 1}, "on_each_pair's_order": {"agree": 10, "disagree": 0}}, "HSE06-D3(BJ) against r²SCAN+rVV10": {"on_each_member's_sign": {"agree": 5, "disagree": 0}, "on_each_pair's_order": {"agree": 10, "disagree": 0}, "mean_difference": 0.008, "mean_absolute_difference_as_percent_of_the_mean_size": 0.9, "mean_absolute_difference_in_changes_between_members_as_percent_of_their_mean_size": 2.5}, "rev-vdW-DF2 against r²SCAN+rVV10": {"on_each_member's_sign": {"agree": 5, "disagree": 0}, "on_each_pair's_order": {"agree": 10, "disagree": 0}, "mean_difference": -0.174, "mean_absolute_difference_as_percent_of_the_mean_size": 9.7, "mean_absolute_difference_in_changes_between_members_as_percent_of_their_mean_size": 14.8}, "ωB97M-V against r²SCAN+rVV10": {"on_each_member's_sign": {"agree": 3, "disagree": 0}, "on_each_pair's_order": {"agree": 3, "disagree": 0}, "mean_difference": 0.0767, "mean_absolute_difference_as_percent_of_the_mean_size": 5.5, "mean_absolute_difference_in_changes_between_members_as_percent_of_their_mean_size": 4.5}, "RPBE against r²SCAN+rVV10": {"on_each_member's_sign": {"agree": 4, "disagree": 0, "too_close_to_tell": 1}, "on_each_pair's_order": {"agree": 10, "disagree": 0}, "mean_difference": -0.532, "mean_absolute_difference_as_percent_of_the_mean_size": 29.6, "mean_absolute_difference_in_changes_between_members_as_percent_of_their_mean_size": 12.3}, "CCSD(T) on a cluster against r²SCAN+rVV10": {"on_each_member's_sign": {"agree": 3, "disagree": 0}, "on_each_pair's_order": {"agree": 3, "disagree": 0}, "mean_difference": 0.0133, "mean_absolute_difference_as_percent_of_the_mean_size": 4.3, "mean_absolute_difference_in_changes_between_members_as_percent_of_their_mean_size": 9.1}}}]}